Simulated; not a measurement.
{"step": "SiCl3F* → SiCl3* + F*", "face": "CoSi₂(110)", "about": "Part of a network of reactions for the thermal atomic layer deposition of CoSi2 on itself. The slab was cut from the crystal at rev-vdW-DF2's lattice (a = 5.349 Å), and is 7.6 Å thick, with its lowest 60% of atoms held and Co and Si outermost. In rev-vdW-DF2 its surface energy is 16% above that of the lowest face that was tried, (111), at chemical potentials midway between those of the film's equilibria with its two neighbouring solids. In rev-vdW-DF2's tests of this slab with Cl, CO and an adatom, a finer k-mesh than the energies' moved an energy of adsorption by up to 0.03 eV (1.8%), a wider cell (where the site was the same) by 0.02 eV (1.3%), and more held layers by 0.03 eV (1.8%), where the percentages are of those energies' mean size.", "method": "Plane-wave PAW DFT in our DFT code. rev-vdW-DF2 made the structures and vibrations, from starts that learned potentials proposed, and r²SCAN+rVV10, optB88-vdW and RPBE are single points on those structures. optB88-vdW is close kin to rev-vdW-DF2, so their agreement shows little, and RPBE has no dispersion, so it binds large fragments too weakly. A star marks what is adsorbed. Each fragment is alone in its cell on a clean face, where a film that grows is crowded and rough. Energies are electronic, with no zero-point energy unless they say so. The slab is Co30Si60, with its lowest 54 atoms held, in a cell of 1.21 nm² by 27.5 Å, with a dipole correction. Its k-mesh is 2×2 shifted for structures and 3×3 shifted for energies, which are extrapolated from a Gaussian smearing of 0.2 eV. Each energy had a search for lower electronic states. rev-vdW-DF2's also tested for a magnet, and the other methods have spin only where it found one. Wavenumbers are with the slab held still, so by the reduced mass the stretch of a bond to one of its atoms is too low, by up to about half where that atom is much the lighter. Reactants and products are each at their lowest found, and apart, from runs that aren't among those timed here. For a metal complex that any cycle doses, a whole silane, H2, O2, O3 and N2O, that is only among the forms in which it lands from the gas. Free molecules and solids were relaxed in rev-vdW-DF2 too, in cells and meshes of their own, and each method has one cutoff for them and the slab. Atoms count as bonded within 1.22 times the sum of their covalent radii plus 0.1 Å, and hollows of different stacking aren't told apart.", "search": "The learned potential PET-MAD began 36 scans and 80 guesses with the bonds half made, and refined the lowest. Another learned potential climbed from 32 copies of the lowest tops. DFT tried 2 of the lowest paths, and a lower one may exist. Moves between sites and conformers are taken to be faster than the step. One calculator jumped between all these structures, which is the likely cause of any warning on its trajectory's energy.", "known_errors": ["Against 15 barriers of small molecules on Ru, Rh, Ir and NiAl, derived from measurements (three are those of functionals that match molecular beams, one of them RPBE), the mean absolute error was 0.41 eV (46% of the mean size) in rev-vdW-DF2, 0.50 (55%) in r²SCAN+rVV10, 0.35 (39%) in optB88-vdW and 0.16 (18%) in RPBE. On average rev-vdW-DF2 put the 7 from the gas 0.56 eV (77%) too low, the 5 splittings on the surface 0.29 eV (31%) too low and the 3 recombinations 0.28 eV (22%) too high. In rev-vdW-DF2, 29 differences between them of over 0.2 eV (0.87 on average) were 58% off, and 86% had the right sign. So rev-vdW-DF2 missed our pass mark (0.2 eV and 25%, with differences under 50% off and 85% right in sign). RPBE met it. Trends between faces are barely tested. No measured case had a halogen, a precursor or a large ligand, or was on Mo or a silicide.", "A random 162 steps were searched again on PET-MAD alone, about three times as hard and from another seed. In rev-vdW-DF2 its top was over 0.1 eV lower (about 14% of a typical barrier) in 24, and that much higher in 11. Only 10 of the lower ones were converged saddles that lead to the products, and those were at most 0.5 eV lower.", "As a test of the program alone, VASP made r²SCAN+rVV10 single points on the same structures for 1099 steps of smaller fragments without spin. Its barriers differed from our DFT code's by a mean 0.004 eV (0.6% of their mean size), and by at most 0.03."], "outcome": "On the lowest proposed path DFT couldn't converge this step's saddle, so the barrier is only an estimate, which may be too high or too low. The top is no stationary point: DFT relaxed it with its reacting coordinates held where PET-MAD's path was highest, and with springs on any other bond within the adsorbate that was about to part. Its distances from the slab were held too, as a first relaxation slid away from that point or was otherwise unsound. ", "reaction_energy_eV": {"rev-vdW-DF2": -0.61, "r²SCAN+rVV10": -0.63, "optB88-vdW": -0.54, "RPBE": -0.25, "range": "0.38 eV, 75% of their mean size (0.09 eV without RPBE)", "signs": "agree"}, "in_rev-vdW-DF2": {"apart": {"SiCl3F*": "no bond to the slab", "SiCl3*": "Si to 1 Co", "F*": "F to 1 Si"}, "at_the_top": {"bonds_to_the_slab_Å": "none, and the nearest contact is 2.40 Å", "own_bonds_Å": {"F1–Si2": 1.68, "Si2–Cl3": 2.02, "Si2–Cl4": 2.02, "Si2–Cl5": 2.03}, "bader_charge_e": -0.09, "bader_charges_e": {"F1": -0.88, "Si2": 2.96, "Cl3": -0.71, "Cl4": -0.72, "Cl5": -0.73}, "work_function_eV": {"clean": 5.09, "with_it": 4.59}, "largest_move_of_a_slab_atom_Å": 0.17, "wavenumbers_cm-1": "26i 16i 43 48 53 72 157 162 193 249 280 424 603 615 639", "structure_Å": "F1 0.00 0.00 1.97; Si2 0.50 1.09 3.15; Cl3 0.62 -0.07 4.80; Cl4 -0.89 2.54 3.38; Cl5 2.34 1.86 2.80"}}, "notes": ["SiCl3F* is taken as it lands from the gas, with no full bond from its Si to the slab. A form with one may be much lower, and may be the one in which it lands on another face.", "In RPBE the reactant lies above the free molecule at this structure, so that method's rates here mean little."], "run_times": ["a search for a fragment's poses with the learned potential PET-MAD (95 atoms): 1,040 s on 16 vCPUs (Intel Xeon).", "a search for a step's saddles with the learned potential PET-MAD (95 atoms): 6,075 s on 16 vCPUs (Intel Xeon).", "rev-vdW-DF2 search for a saddle and its ends in our DFT code, with the learned potential PET-MAD choosing the steps (95 atoms): 4,712 s on 16 vCPUs (AMD EPYC).", "rev-vdW-DF2 relaxation of a slab in our DFT code (90 atoms): 25 s on 16 vCPUs (AMD EPYC).", "rev-vdW-DF2 single point on a slab in our DFT code, with a search for lower electronic states, 3 runs (90 to 95 atoms): 54 to 623 s each on 16 vCPUs (Intel Xeon).", "r²SCAN+rVV10 single point on a slab in our DFT code, with a search for lower electronic states, 2 runs (90 to 95 atoms): 222 to 262 s each on 16 vCPUs (Intel Xeon).", "optB88-vdW single point on a slab in our DFT code, with a search for lower electronic states, 2 runs (90 to 95 atoms): 86 to 143 s each on 16 vCPUs (AMD EPYC, Intel Xeon).", "RPBE single point on a slab in our DFT code, with a search for lower electronic states, 2 runs (90 to 95 atoms): 45 to 65 s each on 16 vCPUs (AMD EPYC).", "searches for saddles and their ends with a learned potential, and not DFT (95 atoms): 19 s on one shared H100.", "rev-vdW-DF2 relaxation of a held top in our DFT code, with the learned potential PET-MAD choosing the steps (95 atoms): 158 s on 16 vCPUs (Intel Xeon).", "rev-vdW-DF2 force constants of an adsorbate by finite differences in our DFT code (95 atoms): 617 s on 16 vCPUs (AMD EPYC)."]}